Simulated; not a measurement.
{"series": "Ions by the loss of I from GeHₙI, in the gas", "what_changes": "the number of H ligands, n", "about": "These values are gathered from the members' own records, and the series may have further members that aren't given here. A pair of members is compared in the methods that have both. The methods disagree on it if two put it in opposite orders, each by more than any stated margin, and it's otherwise too close to tell if one is within that margin. Signs are counted likewise. A percentage is null where the mean size is within the margin. Agreement between methods doesn't show that they're right.", "quantities": [{"quantity": "the threshold at 0 K of dissociative attachment, with the electron on what is lost, in eV", "methods_and_checks": ["A threshold is the least energy that an electron has to bring for the parts at rest, with no barrier or resonance calculated, and a negative one means that the step gives out energy. Single points in PySCF, in a triple-zeta basis with diffuse functions (quadruple zeta for CCSD(T)), on ωB97X-D3(BJ) structures, with a shared spin–orbit shift and, unless the value is vertical, zero-point energy. A member may never have been made. Each ion has the lowest form that any start reached. Other isomers weren't searched for, and may lie lower. Thresholds of attachment aren't checked against measurements."], "members": [{"member": "e⁻ + GeI → Ge + I⁻", "note": "One determinant may give only part of the spin–orbit lowering of the free Ge, so thresholds that produce it may be too high.", "ωB97M-V": -0.15, "PBE0-D3(BJ)": 0.01, "r²SCAN-D4": 0.02, "B2GP-PLYP-D3(BJ)": 0.0, "CCSD(T)": -0.16}, {"member": "e⁻ + GeHI → GeH + I⁻", "ωB97M-V": -0.23, "PBE0-D3(BJ)": -0.09, "r²SCAN-D4": -0.12, "B2GP-PLYP-D3(BJ)": -0.08, "CCSD(T)": -0.21}, {"member": "e⁻ + GeH2I → GeH2 + I⁻", "ωB97M-V": -1.23, "PBE0-D3(BJ)": -0.96, "r²SCAN-D4": -0.91, "B2GP-PLYP-D3(BJ)": -1.02, "CCSD(T)": -1.19}, {"member": "e⁻ + GeH3I → GeH3 + I⁻", "ωB97M-V": -0.18, "PBE0-D3(BJ)": -0.11, "r²SCAN-D4": -0.22, "B2GP-PLYP-D3(BJ)": -0.06, "CCSD(T)": -0.16}], "agreement": {"margin": 0.05, "all methods": {"on_each_member's_sign": {"agree": 3, "disagree": 0, "too_close_to_tell": 1}, "on_each_pair's_order": {"agree": 3, "disagree": 0, "too_close_to_tell": 3}}, "PBE0-D3(BJ) against ωB97M-V": {"on_each_member's_sign": {"agree": 3, "disagree": 0, "too_close_to_tell": 1}, "on_each_pair's_order": {"agree": 4, "disagree": 0, "too_close_to_tell": 2}, "mean_difference": 0.16, "mean_absolute_difference_as_percent_of_the_mean_size": 35.8, "mean_absolute_difference_in_changes_between_members_as_percent_of_their_mean_size": 18.8}, "r²SCAN-D4 against ωB97M-V": {"on_each_member's_sign": {"agree": 3, "disagree": 0, "too_close_to_tell": 1}, "on_each_pair's_order": {"agree": 4, "disagree": 0, "too_close_to_tell": 2}, "mean_difference": 0.14, "mean_absolute_difference_as_percent_of_the_mean_size": 35.8, "mean_absolute_difference_in_changes_between_members_as_percent_of_their_mean_size": 34.7}, "B2GP-PLYP-D3(BJ) against ωB97M-V": {"on_each_member's_sign": {"agree": 3, "disagree": 0, "too_close_to_tell": 1}, "on_each_pair's_order": {"agree": 4, "disagree": 0, "too_close_to_tell": 2}, "mean_difference": 0.158, "mean_absolute_difference_as_percent_of_the_mean_size": 35.2, "mean_absolute_difference_in_changes_between_members_as_percent_of_their_mean_size": 8.2}, "CCSD(T) against ωB97M-V": {"on_each_member's_sign": {"agree": 4, "disagree": 0}, "on_each_pair's_order": {"agree": 3, "disagree": 0, "too_close_to_tell": 3}, "mean_difference": 0.0175, "mean_absolute_difference_as_percent_of_the_mean_size": 5.0, "mean_absolute_difference_in_changes_between_members_as_percent_of_their_mean_size": 4.6}}}, {"quantity": "the threshold at 0 K of dissociative ionisation, in eV", "methods_and_checks": ["A threshold is the least energy that an electron has to bring for the parts at rest, with no barrier or resonance calculated, and a negative one means that the step gives out energy. Single points in PySCF, in a triple-zeta basis with diffuse functions (quadruple zeta for CCSD(T)), on ωB97X-D3(BJ) structures, with a shared spin–orbit shift and, unless the value is vertical, zero-point energy. A member may never have been made. Each ion has the lowest form that any start reached. Other isomers weren't searched for, and may lie lower. The check that follows covers only the members that are marked as within it. On 16 measured thresholds of dissociative ionisation (of halomethanes, three hydrides and three carbonyls), ωB97M-V is off by a mean of 0.25 eV (2.1%), which passes the limit of 3% that was set beforehand, as do its trends."], "members": [{"member": "e⁻ + GeI → Ge⁺ + I + 2 e⁻", "ωB97M-V": 10.43, "PBE0-D3(BJ)": 10.8, "r²SCAN-D4": 10.98, "B2GP-PLYP-D3(BJ)": 10.63, "CCSD(T)": 10.57}, {"member": "e⁻ + GeHI → GeH⁺ + I + 2 e⁻", "ωB97M-V": 10.38, "PBE0-D3(BJ)": 10.72, "r²SCAN-D4": 10.87, "B2GP-PLYP-D3(BJ)": 10.56, "CCSD(T)": 10.5}, {"member": "e⁻ + GeH2I → GeH2⁺ (as loosely held pieces) + I + 2 e⁻", "note": "GeH2⁺ has 2 stretched or broken Ge–H bonds (2.19 Å) and 1 new H–H contact at a bonding distance (0.77 Å). Without the long bonds, its pieces are Ge (Hirshfeld charge +0.82) and H2 (Hirshfeld charge +0.18). So this value isn't comparable with an intact ion's.", "ωB97M-V": 10.43, "PBE0-D3(BJ)": 10.81, "r²SCAN-D4": 11.0, "B2GP-PLYP-D3(BJ)": 10.63, "CCSD(T)": 10.64}, {"member": "e⁻ + GeH3I → GeH3⁺ + I + 2 e⁻", "ωB97M-V": 10.64, "PBE0-D3(BJ)": 10.87, "r²SCAN-D4": 10.94, "B2GP-PLYP-D3(BJ)": 10.75, "CCSD(T)": 10.76}], "agreement": {"margin": 0.05, "all methods": {"on_each_member's_sign": {"agree": 4, "disagree": 0}, "on_each_pair's_order": {"agree": 1, "disagree": 1, "too_close_to_tell": 4}}, "PBE0-D3(BJ) against ωB97M-V": {"on_each_member's_sign": {"agree": 4, "disagree": 0}, "on_each_pair's_order": {"agree": 3, "disagree": 0, "too_close_to_tell": 3}, "mean_difference": 0.33, "mean_absolute_difference_as_percent_of_the_mean_size": 3.2, "mean_absolute_difference_in_changes_between_members_as_percent_of_their_mean_size": 61.5}, "r²SCAN-D4 against ωB97M-V": {"on_each_member's_sign": {"agree": 4, "disagree": 0}, "on_each_pair's_order": {"agree": 1, "disagree": 1, "too_close_to_tell": 4}, "mean_difference": 0.477, "mean_absolute_difference_as_percent_of_the_mean_size": 4.6, "mean_absolute_difference_in_changes_between_members_as_percent_of_their_mean_size": 111.5}, "B2GP-PLYP-D3(BJ) against ωB97M-V": {"on_each_member's_sign": {"agree": 4, "disagree": 0}, "on_each_pair's_order": {"agree": 3, "disagree": 0, "too_close_to_tell": 3}, "mean_difference": 0.173, "mean_absolute_difference_as_percent_of_the_mean_size": 1.6, "mean_absolute_difference_in_changes_between_members_as_percent_of_their_mean_size": 37.2}, "CCSD(T) against ωB97M-V": {"on_each_member's_sign": {"agree": 4, "disagree": 0}, "on_each_pair's_order": {"agree": 3, "disagree": 0, "too_close_to_tell": 3}, "mean_difference": 0.147, "mean_absolute_difference_as_percent_of_the_mean_size": 1.4, "mean_absolute_difference_in_changes_between_members_as_percent_of_their_mean_size": 37.2}}}, {"quantity": "the threshold at 0 K of dissociative attachment, with the electron on what remains, in eV", "methods_and_checks": ["A threshold is the least energy that an electron has to bring for the parts at rest, with no barrier or resonance calculated, and a negative one means that the step gives out energy. Single points in PySCF, in a triple-zeta basis with diffuse functions (quadruple zeta for CCSD(T)), on ωB97X-D3(BJ) structures, with a shared spin–orbit shift and, unless the value is vertical, zero-point energy. A member may never have been made. Each ion has the lowest form that any start reached. Other isomers weren't searched for, and may lie lower. Thresholds of attachment aren't checked against measurements."], "members": [{"member": "e⁻ + GeI → Ge⁻ + I", "ωB97M-V": 1.62, "PBE0-D3(BJ)": 1.67, "r²SCAN-D4": 1.59, "B2GP-PLYP-D3(BJ)": 1.75, "CCSD(T)": 1.5}, {"member": "e⁻ + GeHI → GeH⁻ + I", "ωB97M-V": 1.64, "PBE0-D3(BJ)": 1.66, "r²SCAN-D4": 1.53, "B2GP-PLYP-D3(BJ)": 1.75, "CCSD(T)": 1.57}, {"member": "e⁻ + GeH2I → GeH2⁻ + I", "ωB97M-V": 0.68, "PBE0-D3(BJ)": 0.85, "r²SCAN-D4": 0.8, "B2GP-PLYP-D3(BJ)": 0.87, "CCSD(T)": 0.69}, {"member": "e⁻ + GeH3I → GeH3⁻ + I", "ωB97M-V": 1.11, "PBE0-D3(BJ)": 1.28, "r²SCAN-D4": 1.21, "B2GP-PLYP-D3(BJ)": 1.33, "CCSD(T)": 1.17}], "agreement": {"margin": 0.05, "all methods": {"on_each_member's_sign": {"agree": 4, "disagree": 0}, "on_each_pair's_order": {"agree": 5, "disagree": 1}}, "PBE0-D3(BJ) against ωB97M-V": {"on_each_member's_sign": {"agree": 4, "disagree": 0}, "on_each_pair's_order": {"agree": 5, "disagree": 0, "too_close_to_tell": 1}, "mean_difference": 0.102, "mean_absolute_difference_as_percent_of_the_mean_size": 8.1, "mean_absolute_difference_in_changes_between_members_as_percent_of_their_mean_size": 16.8}, "r²SCAN-D4 against ωB97M-V": {"on_each_member's_sign": {"agree": 4, "disagree": 0}, "on_each_pair's_order": {"agree": 5, "disagree": 0, "too_close_to_tell": 1}, "mean_difference": 0.02, "mean_absolute_difference_as_percent_of_the_mean_size": 7.1, "mean_absolute_difference_in_changes_between_members_as_percent_of_their_mean_size": 24.2}, "B2GP-PLYP-D3(BJ) against ωB97M-V": {"on_each_member's_sign": {"agree": 4, "disagree": 0}, "on_each_pair's_order": {"agree": 5, "disagree": 0, "too_close_to_tell": 1}, "mean_difference": 0.162, "mean_absolute_difference_as_percent_of_the_mean_size": 12.9, "mean_absolute_difference_in_changes_between_members_as_percent_of_their_mean_size": 11.5}, "CCSD(T) against ωB97M-V": {"on_each_member's_sign": {"agree": 4, "disagree": 0}, "on_each_pair's_order": {"agree": 5, "disagree": 0, "too_close_to_tell": 1}, "mean_difference": -0.03, "mean_absolute_difference_as_percent_of_the_mean_size": 5.1, "mean_absolute_difference_in_changes_between_members_as_percent_of_their_mean_size": 18.3}}}]}